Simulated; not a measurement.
{"formula": "Na2AgScI6", "space_group": "R3", "property": "electric field gradients and quadrupole couplings", "method": {"name": "r²SCAN+rVV10", "program": "dft", "known_error": "In our tests on 74 crystals, 83 quadrupole couplings of various elements lay typically 10% from the measured ones, and within 25% four times in five, though small ones can be far off."}, "notes": ["The gradients are for atoms at rest. Vzz is the tensor's principal value of largest size. A coupling is the size of eQVzz/h, for the isotope's tabulated quadrupole moment Q (Stone, IAEA, INDC(NDS)-0833, 2021). A site's number counts its element's sites in the structure's order.", "Spin–orbit coupling is left out, which can move the gradients at and beside I. In our tests it moved some heavy elements' by next to nothing, and Bi's in Bi₂Se₃ by over half.", "The remaining notes are on the crystal's structure and ground state.", "r²SCAN+rVV10 puts Cu's and Ag's filled d levels too high, so such a compound's gap is typically 1 to 2 eV too narrow, and can close.", "With spin–orbit coupling a gap in r²SCAN+rVV10 is usually too narrow, so it needn't be nearer the real one than the gap without."], "caution": "The crystal's structure or ground state is in some doubt; see the notes after the results.", "values": {"sites": {"Na1": {"Vzz_1e21_V_per_m2": 0.132, "asymmetry": 0.0, "isotope": "23Na", "quadrupole_coupling_size_MHz": 0.333, "highest_NQR_line_MHz": 0.166}, "Na2": {"Vzz_1e21_V_per_m2": 0.048, "asymmetry": 0.0, "isotope": "23Na", "quadrupole_coupling_size_MHz": 0.12, "highest_NQR_line_MHz": 0.06}, "Ag": {"Vzz_1e21_V_per_m2": 13.2, "asymmetry": 0.0}, "Sc": {"Vzz_1e21_V_per_m2": 0.071, "asymmetry": 0.0, "isotope": "45Sc", "quadrupole_coupling_size_MHz": 0.377, "highest_NQR_line_MHz": 0.081}, "I1": {"Vzz_1e21_V_per_m2": 18.6, "asymmetry": 0.3, "Vzz_axis": "towards a neighbouring Sc", "isotope": "127I", "quadrupole_coupling_size_MHz": 309, "highest_NQR_line_MHz": 91.2}, "I2": {"Vzz_1e21_V_per_m2": 19.1, "asymmetry": 0.65, "Vzz_axis": "at 29° to its shortest bond (to Ag)", "isotope": "127I", "quadrupole_coupling_size_MHz": 318, "highest_NQR_line_MHz": 89.0}}}, "structure": {"cell": {"a": 7.709, "c": 20.98}, "sites": [["Na", "3a", 0, 0, 0], ["Na", "3a", 0, 0, 0.4808], ["Ag", "3a", 0, 0, 0.2127], ["Sc", "3a", 0, 0, 0.8046], ["I", "9b", 0.0333, 0.3501, 0.398], ["I", "9b", 0.0358, 0.6735, 0.5608]], "relaxed_in": "r²SCAN+rVV10", "starting_structure": "a calculated one from the Alexandria database"}, "ground_state": {"method": "r²SCAN+rVV10", "program": "dft", "energy_above_hull_meV_per_atom": 39, "magnetic_order": "none"}, "notes_on_the_results": {"notes": ["By Löwdin's projections, I1's p orbital along the axis of Vzz holds 1.74 electrons, and the two across it 1.88 each on average; I2's p orbital along the axis of Vzz holds 1.75 electrons, and the two across it 1.87 each on average. These counts move charge from anions to cations, so they compare only between sites with like neighbours, and to about 0.03 electron. In our tests an imbalance of under 0.2 electron followed the gradient poorly.", "The remaining notes are on the crystal's structure and ground state.", "Started from a learned potential's guess instead, DFT relaxes the crystal into another form, with space group R3 and 35.36 Å³ per atom, which is 6 meV per atom lower, and which the energy above the hull doesn't count."]}, "run_times": {"this_property": ["r²SCAN+rVV10 single point with electric field gradients (10 atoms, 5×5×5 k-mesh): 71 s on 4 vCPUs (Intel Xeon).", "r²SCAN+rVV10 single point (10 atoms, 5×5×5 k-mesh): 85 s on 4 vCPUs (Intel Xeon).", "Together these used 10 vCPU-minutes."]}}